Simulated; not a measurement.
{"formula": "RbCuZrSe3", "space_group": "Cmcm", "property": "relaxed structure and ground state", "method": {"name": "PBE+D3", "program": "dft", "in_general": "The crystal is relaxed with density functional theory in a plane-wave PAW code, using PBE+D3, with spin. That is PBE, a GGA functional, with the D3(BJ) correction for dispersion forces. DFT starts from a learned potential's guess (PET-MAD or PET-OMat) where that lies near the starting structure, and from the starting structure too where the guess goes far. A few collinear magnetic orders are tried wherever a moment survives, and the relaxation keeps the starting symmetry unless such an order lowers it. All this is at 0 K, for perfectly ordered crystals, without zero-point energy, spin–orbit coupling or a Hubbard U."}, "structure": {"cell": {"a": 3.861, "b": 15.06, "c": 10.116}, "sites": [["Rb", "4c", 0, 0.253, 0.25], ["Cu", "4c", 0, 0.534, 0.25], ["Zr", "4a", 0, 0, 0], ["Se", "4c", 0, 0.9351, 0.25], ["Se", "8f", 0, 0.3782, 0.5509]], "relaxed_in": "PBE+D3", "starting_structure": "a calculated one from the Alexandria database", "before_relaxation": {"space_group": "Cmcm", "cell": {"a": 3.933, "b": 15.591, "c": 10.269}, "sites": [["Rb", "4c", 0, 0.2526, 0.25], ["Cu", "4c", 0, 0.5312, 0.25], ["Zr", "4a", 0, 0, 0], ["Se", "4c", 0, 0.9361, 0.25], ["Se", "8f", 0, 0.3829, 0.5531]]}}, "values": {"volume_Å3_per_atom": 24.51, "density_g_per_cm3": 5.39, "formation_energy_eV_per_atom": -1.128, "band_gap_eV": 0.2, "least_direct_gap_eV": 0.2, "magnetic_order": "none"}, "notes_on_the_results": {"notes": ["Relaxed RbCuZrSe₃: space group Cmcm, 12 atoms in the primitive cell, 24.51 Å³ per atom, 5.39 g/cm³", "Neighbours: Rb has 8 Se (2 at 3.35, 4 at 3.42 and 2 at 3.58 Å). Cu has 4 Se (2 at 2.41 and 2 at 2.44 Å) and 4 Zr at 3.22 Å [CuSe₄ tetrahedron, angles 105 to 113°]. Zr has 6 Se at 2.71 Å and 4 Cu at 3.22 Å [ZrSe₆ octahedron, angles 86 to 94°]. Se1 has 2 Cu at 2.44 Å (105° apart), 2 Zr at 2.71 Å and 2 Rb at 3.35 Å. Se2 has 1 Cu at 2.41 Å, 2 Zr at 2.71 Å and 3 Rb (2 at 3.42 and 1 at 3.58 Å). The shortest Rb–Cu distance is 3.82 Å, Rb–Rb 3.86 Å, Cu–Cu 3.86 Å and Zr–Zr 3.86 Å.", "Formation energy: −1.128 eV per atom, from bcc Rb (space group Im-3m), fcc Cu (space group Fm-3m), hcp Zr (space group P6_3/mmc) and trigonal Se (space group P3_121).", "Magnetism: no moments survive from a start with parallel spins.", "Band gap (PBE+D3): 0.20 eV, direct, at Γ."]}, "run_times": {"this_calculation": ["The learned potential PET-MAD, first guess at the structure, which DFT may not use (12 atoms): 10 s on 4 vCPUs (Intel Xeon).", "PBE+D3 single point, 5 runs (12 atoms): from 6 s (40 k-points, light settings) to 19 s (48 k-points, spin-polarised) on 4 vCPUs, summing to 60 s.", "PBE+D3 relaxation (12 atoms, 81 k-points, 6 steps): 24 s on 4 vCPUs (Intel Xeon).", "PBE+D3 single point with band energies, 2 runs (12 atoms, 80 k-points): 12 s (bands at 8 k-points) and 25 s (bands at 99 k-points) on 4 vCPUs (Intel Xeon).", "s-dftd3, D3 dispersion energies at several volumes (12 atoms): 1 s on 4 vCPUs (Intel Xeon).", "Together these used 8.8 vCPU-minutes."]}}